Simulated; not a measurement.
{"formula": "Ti3VAl2", "space_group": "Cmmm", "property": "orbital make-up of the electronic states", "method": {"name": "r²SCAN, with Löwdin's projections of the states", "program": "our DFT code", "known_error": "In our tests on 61 crystals, our DFT code and VASP agreed within 0.05 eV on a centre and 1 point on a share nine times in ten, but another choice of orbitals often changes a share by 10 to 60% of itself, and typically moves a centre by 0.1 eV, or by 0.3 for an early metal's d and 0.7 for a metal's p."}, "notes": ["Our DFT code projects the states on free atoms' orbitals, made orthogonal by Löwdin's method, and our own script averages over energy, so counts and shares are approximate.", "A shell's centre is the mean energy of the middle 80% of its filled states, over all its element's atoms, and its marks are the means around their 10% and 90% points. Its count includes its share of the bonds, so a formally empty shell has one too.", "Energies are from the Fermi level, and states are counted down to −17 eV. A shell may have gaps between its marks, so its centre is a mean and needn't be a level. Weight in a distant band can pull a mark far out, and the centre too.", "Densities of states are of both spins, and are converged to about 5%, except beside narrow peaks and in dips. Those at the Fermi level are averaged over about 0.1 eV, so beside a steep edge they take in its tail.", "The rest of the states lies in shells that aren't named, such as most elements' outer s, or in no orbital, as between the atoms. Most metals' empty p shells aren't projected on, so their neighbours' counts and shares take in part of that weight.", "The remaining notes are on the crystal's structure and ground state.", "r²SCAN can give a metal moments that are too large, or that the real one lacks, and can choose the wrong order."], "caution": "The crystal's structure or ground state is in some doubt; see the notes after the results.", "values": {"filled_shells": {"Ti 3d": {"electrons_per_atom": 3.0, "centre_eV": -1.58, "lower_mark_eV": -3.7, "upper_mark_eV": -0.4}, "V 3d": {"electrons_per_atom": 3.9, "centre_eV": -1.37, "lower_mark_eV": -2.7, "upper_mark_eV": -0.4}, "Al 3p": {"electrons_per_atom": 2.5, "centre_eV": -2.85, "lower_mark_eV": -5.9, "upper_mark_eV": -1.0}}, "states_at_the_fermi_level_per_eV_per_atom": 0.69, "mean_states_per_eV_per_atom_in_ranges_from_the_fermi_level": {"−1.5 to 0 eV": 0.96, "−0.3 to 0 eV": 0.66, "0 to 0.3 eV": 0.72, "0 to 1.5 eV": 1.16}, "shares_at_the_fermi_level_percent": {"Ti 3d": 60, "V 3d": 29, "Al 3p": 7, "the rest": 5}, "states_at_the_fermi_level_per_eV_per_atom_of_its_element": {"Ti 3d": 0.82, "V 3d": 1.19, "Al 3p": 0.14}}, "structure": {"cell": {"a": 4.508, "b": 13.52, "c": 6.236}, "sites": [["Ti", "4k", 0, 0, 0.2447], ["Ti", "8n", 0, 0.3291, 0.2388], ["V", "4i", 0, 0.163, 0], ["Al", "2b", 0.5, 0, 0], ["Al", "2c", 0.5, 0, 0.5], ["Al", "4j", 0, 0.164, 0.5]], "relaxed_in": "r²SCAN", "starting_structure": "a calculated one from the Alexandria database"}, "ground_state": {"method": "r²SCAN", "program": "our DFT code", "energy_above_hull_meV_per_atom": 25, "magnetic_order": "ferromagnetic"}, "notes_on_the_results": {"notes": ["Within 1.5 eV of the Fermi level the density of states, per eV and atom and averaged over about 0.1 eV, is highest (1.83) at +1.10 eV. Within 1.5 eV of the Fermi level it is lowest (0.64) at −0.20 eV.", "The remaining notes are on the crystal's structure and ground state.", "Another structure of this formula, one built by analogy with a form of Ti₃NbAl₂, in space group P-3m1, lies 24 meV per atom below the crystal."]}, "run_times": {"this_property": ["Our DFT code, r²SCAN single point with density of states (12 atoms, 384 k-points, 2,475-point k-mesh for the density of states, spin-polarised): 91 s on 16 vCPUs (AMD EPYC)."]}}